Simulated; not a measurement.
{"formula": "Ca2CdNpO6", "space_group": "R3", "property": "Bader charges", "method": {"name": "r²SCAN+U (U = 1 eV on Np), with Bader's analysis of the density", "program": "our DFT code", "known_error": "In our tests on over 100 crystals, our DFT code's and VASP's mean charges of an element differed by 0.01 e in the median, and by about 0.3 e at most, in perchlorates, where our DFT code's match a calculation with all the electrons."}, "notes": ["A Bader charge is not an oxidation state: in a salt it's usually smaller, and in an alloy it also counts how the atoms share the space.", "Our own script averages the atoms' charges, and gives any maximum of the density on a bond between two like atoms of a non-metal or metalloid to those atoms.", "The values leave out spin–orbit coupling.", "The remaining notes are on the crystal's structure and ground state.", "The ground state's moments on neptunium are the spins alone, without the orbital moments that spin–orbit coupling brings. The real moments on neptunium, and their order, may be quite different, or they may vanish.", "With spin–orbit coupling a gap in r²SCAN+U is usually too narrow, so it needn't be nearer the real one than the gap without.", "r²SCAN+U can choose the wrong magnetic order, or give one to a crystal that really has none."], "caution": "The crystal's structure or ground state is in some doubt; see the notes after the results.", "structure": {"cell": {"a": 5.775, "c": 14.811}, "sites": [["Ca", "3a", 0, 0, 0], ["Ca", "3a", 0, 0, 0.4922], ["Cd", "3a", 0, 0, 0.2174], ["Np", "3a", 0, 0, 0.7087], ["O", "9b", 0.001, 0.3863, 0.4456], ["O", "9b", 0.0679, 0.6925, 0.2874]], "relaxed_in": "r²SCAN+U (U = 1 eV on Np)", "starting_structure": "a calculated one from the Alexandria database"}, "values": {"mean_charges_e": {"Ca": 1.6, "Cd": 1.34, "Np": 2.77, "O": -1.22}, "mean_basin_volumes_Å3": {"Ca": 12.3, "Cd": 14.7, "Np": 14.1, "O": 14.9}}, "ground_state": {"method": "r²SCAN+U", "program": "our DFT code", "energy_above_hull_meV_per_atom": 31, "magnetic_order": "antiferromagnetic", "kind_of_order_is_decided_in_this_method": false}, "notes_on_the_results": {"notes": ["The remaining notes are on the crystal's structure and ground state.", "The magnetic order is undecided, since the lowest states are too close to rank with confidence.", "The gap depends on the order: in r²SCAN+U and on the same k-points, another state, with a net moment of 1.0 μB per formula unit, has a gap that is 0.22 eV narrower."]}, "run_times": {"this_property": ["Our DFT code, r²SCAN+U single point with Bader charges (20 atoms, 196 k-points, spin-polarised): 64 s on 16 vCPUs (Intel Xeon)."]}}